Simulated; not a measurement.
{"formula": "Sr2TaN3", "space_group": "C2/c", "property": "point defect", "of": {"defect": "Ta vacancy"}, "method": {"name": "r²SCAN supercell at one k-point, searched from several starting structures in PBEsol, corrected for its size, and set against HSE06's band edges", "program": "VASP 6.6.1, with our DFT code for the band edges and the permittivity, and pydefect 0.10.1 for the correction", "known_error": "This sort of defect wasn't checked systematically, but donors' levels deeper than 0.1 eV were 0.4 eV from measured ones on average, and anion vacancies' 0.6 eV; formation energies were 0.5 eV off for Schottky and Frenkel pairs, nearly all in halides, and a like calculation of neutral oxygen vacancies was 0.8 eV off."}, "notes": ["Charges from +3 to −5 were calculated, in a supercell of 72 atoms whose images lie 10.6 Å apart. There, at one mean-value k-point, away from Γ, VASP relaxed 77 defect structures with PBEsol, and then, with r²SCAN, the best at each charge that the defect held. A relaxation stops, often at its first step in the second functional, once it is predicted to gain under 4 meV more in the first or 8 meV in the second, and that gain is counted. One that runs out of steps may have up to 50 meV left. The size correction (after Kumagai and Oba) uses a static permittivity of 12.4 to 15.8 by axis.", "The remaining notes are on the crystal's structure and ground state.", "The gap in r²SCAN is typically 20 to 30% too narrow, by our tests."], "caution": "Some of these results are doubtful; see the notes after them.", "values": {"host_band_gap_eV": 3.51, "stable_charges": null, "transition_levels": [{"charges": "+3/+1", "above_valence_band_eV": 1.09, "below_conduction_band_eV": 2.42}, {"charges": "+1/0", "above_valence_band_eV": 1.68, "below_conduction_band_eV": 1.83}, {"charges": "0/-1", "above_valence_band_eV": 2.55, "below_conduction_band_eV": 0.96}, {"charges": "-1/-3", "above_valence_band_eV": null, "below_conduction_band_eV": null}, {"charges": "-3/-4", "above_valence_band_eV": null, "below_conduction_band_eV": null}, {"charges": "-4/-5", "above_valence_band_eV": 2.83, "below_conduction_band_eV": 0.69}], "formation_energy_with_fermi_level_at_valence_band_top_eV": {"+3": 0.02, "+2": 1.52, "+1": 2.19, "0": 3.87, "-1": 6.42, "-2": 9.18, "-3": null, "-4": 14.63, "-5": 17.46}, "formation_energy_with_fermi_level_in_mid_gap_eV": 3.87, "growth_for_these_energies": {"favours_the_defect": "most", "chemical_potentials_from_elements_at_0_K_eV": {"Ta": -3.53}, "in_equilibrium_with": ["N₂ gas at 1000 K and 1 bar", "solid Sr₅TaN₅ (structure by analogy)"]}, "opposite_growth": {"chemical_potentials_from_elements_at_0_K_eV": {"Ta": -0.23}, "in_equilibrium_with": ["elemental Sr", "solid Ta₂N from the Materials Project"], "adds_to_formation_energy_eV": 3.3}, "unpaired_electrons": {"+3": 0, "+1": 0, "0": 1, "-1": 0, "-3": 0, "-4": 1, "-5": 0}, "capture_of_a_carrier": {"charge_before": 1, "captures": "electron", "zero_phonon_line_eV": 1.83, "relaxation_energy_eV": 1.09, "mean_phonon_energy_meV": null, "huang_rhys_factor": null, "classical_barrier_to_nonradiative_capture_eV": null, "emission_peak_if_radiative_eV": 0.74, "emission_width_at_300_K_eV": 0.62}}, "structure": {"cell": {"a": 6.014, "b": 11.276, "c": 12.593, "beta": 92.23}, "sites": [["Sr", "8f", 0.2309, 0.116, 0.4234], ["Sr", "8f", 0.2445, 0.2013, 0.8594], ["Ta", "8f", 0.2347, 0.4982, 0.3364], ["N", "4e", 0, 0.5822, 0.25], ["N", "4e", 0, 0.9999, 0.25], ["N", "8f", 0.1714, 0.3373, 0.3745], ["N", "8f", 0.2117, 0.0934, 0.0411]], "relaxed_in": "r²SCAN", "starting_structure": "a measured one from the Crystallography Open Database"}, "ground_state": {"method": "r²SCAN", "program": "our DFT code", "energy_above_hull_meV_per_atom": 0, "magnetic_order": "none"}, "notes_on_the_results": {"notes": ["Aligned by the mean electrostatic potential, HSE06's valence-band top lies 0.46 eV below r²SCAN's, and its conduction-band bottom 0.17 eV above r²SCAN's, whose gap is 2.88 eV with the supercell's settings. These values leave out spin–orbit coupling, which hardly changes the ground state's gap. Unless it is said below, a deep level stays put while those edges move, so its depth changes by that edge's shift.", "The level (+3/+1) takes more than one electron at once (negative U), and there the charge +2 lies 0.42 eV higher.", "At a charge of −5, its 4 nearest N (at first 1.90 to 1.99 Å away) move by 0.2 to 0.4 Å outwards. At a charge of −4, with one unpaired electron and 74% of the atoms' spin on one N, its 4 nearest N (at first 1.90 to 1.99 Å away) move about 0.3 Å outwards. At a charge of −1, one N atom nearby moves 2.4 Å, into the empty site, and then has 1 N at 1.23 Å. At a charge of 0, with one unpaired electron and 83% of the atoms' spin on two N, one N atom nearby moves 2.3 Å, into the empty site, and then has 1 N at 1.19 Å. At a charge of +1, one N atom nearby moves 2.1 Å, into the empty site, and then has 2 N at 1.29 to 1.39 Å.", "At a charge of −3 it or the atoms near it can rearrange, but the best such structure that was found misses being stable by 0.12 eV where it comes nearest: one N atom nearby moves 2.0 Å, and then has 1 N at 1.38 Å.", "At a charge of +1 the defect can capture an electron from the conduction-band bottom, which frees 1.83 eV. The atoms then rearrange, by 15.1 amu^½ Å in mass-weighted distance, and give 1.09 eV to phonons, so the emission peaks at 0.74 eV. Of that relaxation, 0.19 eV is the correction for the cell's size, mostly for the ions' polarisation beyond it. The motion and its forces are only those within the cell. An atom moves by 1.5 Å or more, so that distance is too long if a like site lies nearer. By the forces that set off that motion, the phonons' mean energy is 43 meV, and so the Huang–Rhys factor is 25. That makes the band 0.51 eV wide at half its height in the cold, and 0.62 eV at 300 K. The two states' parabolas cross 0.13 eV up, which is the classical barrier to capture without light. Any error in HSE06's gap passes into these energies. One pair of parabolas doesn't describe so long a move, so the phonons' energy, the Huang–Rhys factor and the barrier can't be trusted. The electron is taken from its band's edge, though by this method it first traps itself in this crystal, by perhaps 0.22 eV, which would lower the zero-phonon line by as much. In our tests in GaN, this method's emission peaks were 0.15 to 0.9 eV too low.", "At a charge of −3 or above, the vacancy's holes can bond the anions around it in many ways. So further starting structures brought those anions together, or moved one towards the empty site. The most promising new structures, if any, were also relaxed in r²SCAN, and count where it finds them clearly lower. A still lower one isn't ruled out. At a charge of −5 the correction for the cell's size is 3.8 eV. It takes the charge as a point, and hasn't been tested here at so high a charge, so what rests on that state is less sure than usual.", "The closed shell at a charge of −3 came out unstable beside a stable open one, from whose structure it wasn't started. So a lower form or spin of it may have been missed, and its energy and levels aren't settled. With the Fermi level at the conduction-band bottom, Sr on Ta's site and a distant vacancy of Sr together cost 0.5 eV less, so there this vacancy may turn into such a pair.", "These numbers aren't settled, and are only for information. The charges that came out stable are +3, +1, 0, −1, −4 and −5. With the Fermi level at the valence-band top, the formation energy came out at 12.01 eV at a charge of −3. Counted from the valence-band top, the runs put the level (−1/−4) at 2.74 eV.", "N₂ is taken as no richer than at 1000 K and 1 bar, and all else is at 0 K. With the Fermi level less than 0.02 eV below the conduction-band bottom its energy is below zero, so it would form until it had pushed the Fermi level back.", "The size correction reaches 3.8 eV, so the energy at a charge of −3, −4 and −5 is less sure. Its structure at a charge of +3 isn't described here, and may differ by bonds that are broken or made. Only the nearest neighbours are listed, so longer bonds may be left out. HSE06 often makes so wide a gap too narrow, by a few tenths of an eV or, in the widest, by over 2 eV, so levels may lie further from one edge or both than is given, and one just inside the true gap may be missed. The edges' error also passes into the formation energies of charged states, and of those with a shallow or localised carrier.", "The remaining notes are on the crystal's structure and ground state.", "An estimate puts this formula's other structure higher. It rests on a stored DFT result in our DFT code's r²SCAN+rVV10, shifted by a fit to the scale of our DFT code's r²SCAN. Only the shift depends on a structure that a learned potential relaxed."]}, "run_times": {"this_property": ["Our DFT code, r²SCAN single point (24 atoms, 24 k-points): 18 s on 4 vCPUs (AMD EPYC).", "Our DFT code, HSE06 single point with band energies (24 atoms, 24 k-points, bands at 6 k-points): 3.8 min on 16 vCPUs (AMD EPYC).", "Our DFT code, r²SCAN single point with band energies (24 atoms, 50 k-points, bands at 4 k-points): 10 s on 16 vCPUs (AMD EPYC).", "Our DFT code, r²SCAN DFPT Γ-point phonons, permittivity and Born charges with their ground state (24 atoms, 40 k-points, further k-points of its own for the field's response): 67 s on 16 vCPUs (AMD EPYC).", "pydefect, finite-size charge corrections, 90 runs: 2 to 4 s each on 4 vCPUs, summing to 3.8 min.", "Its runs, timed or not, include those on the perfect crystal, and any on an element, but not those behind its hull of competing phases."]}}